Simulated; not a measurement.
{"formula": "Na2MgI2Br2", "space_group": "Cmmm", "property": "band gap", "method": {"name": "HSE06, without phonons or spin–orbit coupling, but for the values that name the coupling", "program": "dft"}, "notes": ["The change that spin–orbit coupling makes to the gap is from HSE06 made self-consistent with it.", "Coordinates of k are in the reciprocal axes of the conventional cell."], "values": {"band_gap_eV": 4.77, "gap_type": "direct", "valence_top_at": "zone-boundary point k = (0, 1, 0.5)", "conduction_bottom_at": "zone-boundary point k = (0, 1, 0.5)", "least_direct_gap_eV": 4.77, "band_gap_with_spin_orbit_eV": 4.55, "gap_type_with_spin_orbit": "indirect, but nearly direct", "least_direct_gap_with_spin_orbit_eV": 4.57}, "structure": {"cell": {"a": 8.278, "b": 12.478, "c": 4.144}, "sites": [["Na", "4e", 0.25, 0.25, 0], ["Mg", "2c", 0.5, 0, 0.5], ["I", "4g", 0.2501, 0, 0], ["Br", "4j", 0, 0.2821, 0.5]], "relaxed_in": "r²SCAN+rVV10", "starting_structure": "a calculated one, made by putting other elements into a structure from the Materials Project or the Crystallography Open Database and relaxing it with the learned potential PET-OMat"}, "ground_state": {"method": "r²SCAN+rVV10", "program": "dft", "energy_above_hull_meV_per_atom": 24, "band_gap_eV": 4.32, "band_gap_with_spin_orbit_eV": 4.12, "magnetic_order": "none"}, "notes_on_the_results": {"on_the_method": {"known_error": "In our tests on ten ionic halides to which it gave 4 to 6 eV, HSE06 was 1.1 to 2.6 eV narrower than the measured band gap."}}, "run_times": {"this_property": ["HSE06 single point with band energies (7 atoms, 45 k-points, bands at 4 k-points): 7 s on 16 vCPUs (AMD EPYC).", "HSE06 single point (7 atoms, 16 k-points): 11 s on 16 vCPUs (Intel Xeon).", "HSE06+SOC single point (7 atoms, 16 k-points): 15 s on 16 vCPUs (AMD EPYC).", "Together these used 8.8 vCPU-minutes."]}}